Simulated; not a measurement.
{"formula": "Sr4SnSe5", "space_group": "I4", "property": "Seebeck coefficient against doping and temperature", "of": {"carriers": "holes"}, "method": {"name": "Boltzmann equation at a constant relaxation time, on r²SCAN's bands with spin–orbit coupling and without rVV10", "program": "The DFT code and BoltzTraP2 26.3.1", "known_error": "In our only tests with gaps over 1 eV in r²SCAN, on three oxides and TiCoSb, whose gaps reach 2.2 eV, it fell short of all 14 measured coefficients, typically by a third."}, "notes": ["BoltzTraP2 interpolated the bands from 669 k-points that symmetry leaves distinct, and misses further points near the edges by about 1 meV.", "Each mass is that of one parabolic band with as many holes and the same conductivity or Seebeck coefficient.", "While one sign of carrier conducts, the coefficient depends on how the relaxation time changes with energy, and not on its length. The second set of values has scattering in proportion to the density of states, which in doped crystals missed measurements by more, nearly always falling short, and sometimes had the wrong sign.", "The highest power factor is sought among the dopings of 10¹⁷ to 10²¹ per cm³ that give the coefficient the carriers' own sign, and leave the Fermi level within 0.5 eV of the gap.", "Doping only moves the Fermi level in the static crystal's bands, which is crude at 10²¹ per cm³. Phonon drag and polarons are left out, and whether the crystal can be so doped or so heated isn't calculated.", "The remaining notes are on the crystal's structure and ground state.", "The gap in r²SCAN+rVV10 is typically 20 to 30% too narrow, by our tests."], "caution": "Some of these results are doubtful; see the notes after them.", "values": {"net_doping_per_cm3": [1e+18, 1e+19, 1e+20, 1e+21], "seebeck_coefficient_microvolt_per_K": {"300 K": [618, 420, 220, 24], "600 K": [658, 460, 260, 47], "900 K": [676, 478, 278, 63]}, "seebeck_coefficient_with_scattering_by_density_of_states_microvolt_per_K": {"300 K": [618, 420, 226, 38], "600 K": [670, 471, 272, 55], "900 K": [685, 486, 286, 64]}, "seebeck_coefficient_by_axis_microvolt_per_K": {"a": {"300 K": [603, 404, 202, -11], "600 K": [634, 435, 234, 45], "900 K": [673, 475, 277, 124]}, "c": {"300 K": [619, 420, 221, 25], "600 K": [659, 461, 260, 47], "900 K": [676, 478, 278, 61]}}, "conductivity_over_relaxation_time_1e18_per_ohm_m_s": {"300 K": [0.048, 0.48, 4.8, 37], "600 K": [0.043, 0.43, 4.2, 33], "900 K": [0.037, 0.37, 3.7, 28]}, "conductivity_over_relaxation_time_by_axis_1e18_per_ohm_m_s": {"a": {"300 K": [0.0033, 0.033, 0.32, 1.3], "600 K": [0.0025, 0.024, 0.23, 1.3], "900 K": [0.002, 0.02, 0.19, 1.4]}, "c": {"300 K": [0.14, 1.4, 14, 110], "600 K": [0.12, 1.2, 12, 95], "900 K": [0.11, 1.1, 11, 82]}}, "fermi_level_below_the_valence_band_top_eV": {"300 K": [-0.13, -0.07, -0.01, 0.14], "600 K": [-0.3, -0.18, -0.06, 0.15], "900 K": [-0.49, -0.31, -0.12, 0.14]}, "conductivity_mass_in_electron_masses": {"300 K": [0.58, 0.58, 0.59, 0.77], "600 K": [0.66, 0.66, 0.67, 0.86], "900 K": [0.75, 0.75, 0.77, 1.0]}, "seebeck_mass_in_electron_masses": {"300 K": [2.6, 2.6, 2.5, 0.81], "600 K": [1.8, 1.8, 1.7, 0.78], "900 K": [1.4, 1.4, 1.3, 0.72]}, "highest_power_factor_over_relaxation_time_1e10_W_per_m_K2_s": {"300 K": 24, "600 K": 32, "900 K": 34}, "doping_at_that_power_factor_per_cm3": {"300 K": 2e+20, "600 K": 2e+20, "900 K": 3e+20}, "seebeck_coefficient_at_that_power_factor_microvolt_per_K": {"300 K": 180, "600 K": 191, "900 K": 195}, "gap_of_these_bands_eV": 2.17}, "structure": {"cell": {"a": 9.817, "c": 6.231}, "sites": [["Sr", "8c", 0.1011, 0.2995, 0], ["Sn", "2a", 0, 0, 0.4824], ["Se", "2a", 0, 0, 0.0397], ["Se", "8c", 0.0993, 0.2984, 0.4988]], "relaxed_in": "r²SCAN+rVV10", "starting_structure": "a calculated one from the Alexandria database"}, "ground_state": {"method": "r²SCAN+rVV10", "program": "dft", "energy_above_hull_meV_per_atom": 20, "magnetic_order": "none"}, "notes_on_the_results": {"notes": ["The bands have a gap of 2.17 eV, against a gap of 2.18 eV without spin–orbit coupling.", "Within 0.3 eV of their top, the valence bands have maxima at the zone-boundary point k = (0.5, 0.5, 0.5) (2 valleys). Here k is in the reciprocal axes of the conventional cell. Valleys with a barrier of under 15 meV between them count as one.", "The values without an axis are for grains of all orientations side by side. It can conduct under 5% as well in the plane of a and b as it does at best, so the coefficient there is of little use."]}, "run_times": {"this_property": ["r²SCAN single point, 2 runs (10 atoms): 12 s (32 k-points) and 24 s (160 k-points) on 4 vCPUs (AMD EPYC).", "r²SCAN single point with band energies, 2 runs (10 atoms, 32 k-points): 36 s (bands at 46 k-points) and 39 s (bands at 59 k-points) on 4 vCPUs (AMD EPYC).", "r²SCAN+SOC single point with band energies, 4 runs (10 atoms, 32 k-points): from 38 s (bands at 28 k-points) to 5.1 min (bands at 261 k-points) on 16 vCPUs, summing to 8.8 min.", "BoltzTraP2, band interpolation and Boltzmann transport (10 atoms, 18 bands, 669 irreducible k-points): 24 s on 4 vCPUs (AMD EPYC).", "BoltzTraP2, band interpolation and search for valleys (10 atoms, 18 bands, 669 irreducible k-points): 17 s on 4 vCPUs (AMD EPYC).", "Together these used 2.5 vCPU-hours."]}}